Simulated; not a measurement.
{"formula": "SnTaO3", "space_group": "C2", "property": "optical response and colour of a metal", "method": {"name": "r²SCAN", "program": "dft", "known_error": "In our tests on 21 metals, its reflectance near 633 nm missed the measured one by 4 percentage points in the median, but by 19 to 28 in copper, TiN and AuAl₂, and in an earlier test by 38 in VN."}, "notes": ["The spectrum is that of independent particles, without local fields or spin–orbit coupling. The free electrons' damping isn't calculated, but taken as 0.1 eV. The transitions between bands are smeared by 0.1 eV, and their lifetimes, which would smooth peaks and dips, are left out.", "A reflectance is a flat surface's at normal incidence, and the colour is that of its mirror reflection in daylight. They and ε are means over polarisations. The film is free-standing and has that mean ε, and the sunlight is AM1.5G. The sphere is far smaller than the wavelength, and a value for a range is a mean over photon energy."], "caution": "Some of these results are doubtful; see the notes after them.", "structure": {"cell": {"a": 5.303, "b": 9.185, "c": 7.049, "beta": 103.35}, "sites": [["Sn", "2a", 0, 0, 0], ["Sn", "2a", 0, 0.3326, 0], ["Ta", "2b", 0, 0.1632, 0.5], ["Ta", "2b", 0, 0.5016, 0.5], ["O", "4c", 0.0486, 0.3298, 0.3336], ["O", "4c", 0.1436, 0.0267, 0.3299], ["O", "4c", 0.1517, 0.6284, 0.3395]], "relaxed_in": "r²SCAN", "starting_structure": "a calculated one from the Alexandria database"}, "values": {"unscreened_plasma_energy_of_free_electrons_eV": null, "polarisation_of_plasmon_and_onset": "none, as they are those of the mean ε", "lowest_plasmon_eV": null, "interband_onset_eV": null, "reflectance_percent": {"450 nm": 37, "550 nm": 33, "633 nm": 28, "650 nm": 27}, "permittivity_at_633_nm": {"ε1": 7.9, "ε2": 5.2}, "interband_ε2": {"0.5 eV": 11, "0.75 eV": 7.2, "1 eV": 5.4, "1.25 eV": 4.6, "1.5 eV": 4.4, "2 eV": 5.4, "3 eV": 2.8, "5 eV": 3.8}, "colour_CIELAB": {"L*": 64, "a*": -7, "b*": -4, "C*": 8}, "sunlight_absorbed_by_an_opaque_piece_percent": 71, "daylight_through_a_10_nm_film_percent": 46, "width_of_hyperbolic_range_eV": 0.0, "absorption_of_a_small_sphere_in_water_um2_per_um3": {"400 to 700 nm": 16, "700 to 1350 nm": 3.9}, "mean_interband_ε2_from_800_to_2500_nm": 6.1}, "ground_state": {"method": "r²SCAN", "program": "dft", "energy_above_hull_meV_per_atom": 108, "magnetic_order": "none"}, "notes_on_the_results": {"notes": ["In this method it is a semimetal, whose few free carriers depend on how the Fermi level is smeared. Their plasma energy comes out under 0.1 eV, which is too rough to count as a value, and the plasmon gets none either.", "Up to 8 eV, the mean ε₂ of the transitions between bands has local peaks of 10 at 2.4 eV and 6.4 at 6.0 eV. It is already over 1 at 0.3 eV, the lowest energy that is looked at, so no onset is given.", "At 633 nm, by axis, ε is 5.9 + 0.04i perpendicular to the ab plane, 8.6 + 7.0i along b and 9.1 + 8.6i along a. Depending on the polarisation, the reflectance runs from 17 to 35%, a contrast of 17 points by the unrounded values.", "Between 0.5 and 5 eV, a small sphere of it in water absorbs with its most prominent peak at 2.91 eV, where its cross-section for each volume is 35 μm² per μm³ and ε is −1.1 + 4.3i for the polarisation that absorbs most. The sphere's plasmon needs ε₁ near −3.5 and a small ε₂.", "From 2.40 eV to 3.07 eV, ε₁ is negative for one polarisation and positive for another, and that is the widest of several such stretches. But to count as hyperbolic it has to be larger in size than ε₂ in both, and no such range is 0.05 eV wide. Within that stretch it comes nearest at 2.72 eV, where ε is −2.7 + 6.6i along a and 6.5 + 0.11i perpendicular to the ab plane.", "The remaining notes are on the crystal's structure and ground state.", "The ground state's bands, in r²SCAN, touch or overlap only slightly, and that functional can close a real gap."]}, "run_times": {"this_property": ["r²SCAN single point with independent-particle optics (10 atoms, 384 k-points, 60 empty bands): 4.2 min on 16 vCPUs (AMD EPYC)."]}}